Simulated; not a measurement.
{"formula": "GaMo4S8", "space_group": "F-43m", "property": "dielectric response", "method": {"name": "PBEsol+U (U = 4.38 eV on Mo) perturbation theory, at 0 K", "program": "dft", "known_error": "In our tests of PBEsol on magnetic insulators, nearly all with a U, the electronic permittivity was typically 17% above the measured one (17 crystals, whose mean errors ran from 5 to 40%), and the static one typically 15% off, mostly too high, and at worst by about 43% (19, many measured at room temperature), but no tested crystal had a moment on a 4d or 5d metal."}, "notes": ["The remaining notes are on the crystal's structure and ground state.", "r²SCAN can choose the wrong magnetic order, or give one to a crystal that really has none."], "caution": "The crystal's structure or ground state is in some doubt; see the notes after the results.", "structure": {"cell": {"a": 9.79}, "sites": [["Ga", "4a", 0, 0, 0], ["Mo", "16e", 0.3984, 0.3984, 0.3984], ["S", "16e", 0.135, 0.135, 0.135], ["S", "16e", 0.6331, 0.6331, 0.6331]], "relaxed_in": "r²SCAN", "starting_structure": "a measured one from the Crystallography Open Database"}, "values": {"static_permittivity": null, "electronic_permittivity": null, "ionic_permittivity": null, "refractive_index": null, "principal_refractive_indices": null, "birefringence": null, "reflectance_below_the_gap": null, "electronic_polarisability_Å3_per_formula_unit": null, "static_permittivity_tensor": null, "electronic_permittivity_tensor": null, "born_charges_e": null, "infrared_active_frequencies_cm-1": null, "permittivity_that_each_adds": null, "other_optical_frequencies_cm-1": null, "highest_polar_longitudinal_frequency_cm-1": null}, "ground_state": {"method": "r²SCAN", "program": "dft", "energy_above_hull_meV_per_atom": 0, "magnetic_order": "ferromagnetic", "kind_of_order_is_decided_in_this_method": false}, "notes_on_the_results": {"notes": ["No permittivity is given. In r²SCAN the gap is under 0.3 eV, so the crystal was relaxed again in PBEsol+U, with a U of 4.38 eV on Mo. These results are for that crystal, and the structure that is given is the one from which it began. The new cell is 9.6% larger. Its largest moment is 2.0 μB, against the ground state's 0.2. In PBEsol+U the crystal has no gap, so it screens a steady field completely.", "The remaining notes are on the crystal's structure and ground state.", "The magnetic order is undecided, since the lowest states are too close to rank with confidence.", "A distortion to a lower symmetry strains the crystal by up to 0.8% and shifts atoms by up to 0.04 Å, which is averaged out in the structure that is given.", "In r²SCAN, a gap as narrow as this crystal's is often half the real one, or less."]}, "run_times": {"this_property": ["r²SCAN+U single point, 8 runs (13 atoms, spin-polarised): from 13 s (3×3×3 k-mesh, light settings) to 27 s (48 k-points) on 4 vCPUs (AMD EPYC), summing to 2.5 min.", "r²SCAN+U single point, 2 runs (13 atoms, spin-polarised): 46 s (6×6×6 k-mesh) and 46 s (144 k-points) on 16 vCPUs (AMD EPYC).", "r²SCAN+U search for the lowest filling of the orbitals, 2 runs (13 atoms, spin-polarised, light settings): 15 s (2×2×2 k-mesh) and 2.5 min (16 k-points) on 4 vCPUs (AMD EPYC).", "r²SCAN+U relaxation (13 atoms, 72 k-points, spin-polarised, 12 steps): 33 s on 16 vCPUs (AMD EPYC).", "PBEsol+U single point, 8 runs (13 atoms, spin-polarised): from 7 s (3×3×3 k-mesh, light settings) to 18 s (48 k-points) on 4 vCPUs (AMD EPYC), summing to 1.7 min.", "PBEsol+U single point (13 atoms, 7×7×7 k-mesh, spin-polarised): 70 s on 16 vCPUs (AMD EPYC).", "PBEsol+U search for the lowest filling of the orbitals, 2 runs (13 atoms, spin-polarised, light settings): 6 s (2×2×2 k-mesh) and 86 s (16 k-points) on 4 vCPUs (AMD EPYC).", "PBEsol+U relaxation, 2 runs (13 atoms, spin-polarised): 40 s (144 k-points, 6 steps) and 42 s (72 k-points, 10 steps) on 16 vCPUs (AMD EPYC).", "PBEsol+U single point with band energies, 4 runs (13 atoms, 7×7×7 k-mesh, spin-polarised): from 17 s (bands at 4 k-points) to 32 s (bands at 152 k-points) on 16 vCPUs (AMD EPYC), summing to 88 s.", "Together these used 2.2 vCPU-hours."]}}